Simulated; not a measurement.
{"formula": "SrHgGeSe4", "space_group": "Ama2", "property": "lattice thermal conductivity", "of": {"temperature_K": 600}, "method": {"name": "the phonons' Boltzmann equation with three-phonon, four-phonon and isotope scattering, and wave-like tunnelling between branches, on forces from r²SCAN+rVV10", "program": "The DFT code, phono3py 4.13 and FourPhonon 1.3, with our own scripts for the force constants", "known_error": "In our tests near 300 K, some in PBEsol, crystals that were too anharmonic for this method or had imaginary modes came out at 0.3 to 4 times the measured value."}, "notes": ["An element's sites are numbered in the order in which the structure lists them.", "Wavevectors q are in the reciprocal axes of the conventional cell. After ≡ comes the shortest equivalent one.", "The values leave out spin–orbit coupling.", "The remaining notes are on the crystal's structure and ground state.", "The gap in r²SCAN+rVV10 is typically 20 to 30% too narrow, by our tests."], "caution": "Some of these results are doubtful; see the notes after them.", "structure": {"cell": {"a": 10.827, "b": 10.739, "c": 6.687}, "sites": [["Sr", "4a", 0, 0, 0], ["Hg", "4b", 0.25, 0.1675, 0.4406], ["Ge", "4b", 0.25, 0.2821, 0.9834], ["Se", "4b", 0.25, 0.0896, 0.8022], ["Se", "4b", 0.25, 0.4357, 0.7379], ["Se", "8c", 0.0755, 0.2709, 0.1973]], "relaxed_in": "r²SCAN+rVV10", "starting_structure": "a measured one from the Crystallography Open Database"}, "values": {"conductivity_W_per_m_K": null}, "ground_state": {"method": "r²SCAN+rVV10", "program": "dft", "energy_above_hull_meV_per_atom": 0, "magnetic_order": "none"}, "notes_on_the_results": {"notes": ["The conductivity isn't settled, since at 600 K the calculated widths of its phonons are on average 15.8% of their frequencies, counting none as over 100%, and we trust this perturbation theory only up to 8%. Without four-phonon scattering, whose calculated rates are unsure once they are so high, the mean width would be 9.6%. The fitted force constants give no imaginary phonon.", "The solution itself came to 0.34 W/(m K), as a mean over directions. That and the figures below may be far off, and count as no values. In our tests, crystals that were too anharmonic mostly came out at 0.4 to 0.9 times their measured conductivities, but CuI at 4 times. The force constants were fitted to the forces in 100 randomly displaced supercells, with Born charges found by perturbation theory with r²SCAN.", "By direction, the solution came to 0.33 W/(m K) along a, 0.31 along b and 0.39 along c.", "The heat capacity is 1.48 MJ/(m³ K). In displacements as large as classical thermal motion's, the cubic forces are 30% of the harmonic ones. The strongest bonds set that figure, which says little of a loosely held atom. Over all the modes, most of which carry little heat, the phonons' widths are on average 15.8% of their frequencies, and would be 9.6% without four-phonon scattering. Four-phonon collisions make 32% of the scattering of those that carry the heat.", "Half of the heat is carried by phonons below 37 cm⁻¹, and nine tenths below 85, in a spectrum that reaches 305 and whose widest gap runs from 215 to 256. Half is carried by free paths of over 1.9 nm, in modes that hold 1.4% of the heat capacity. Half is carried by phonons that are faster than 1.3 km/s, and half by those that live longer than 1.7 ps. These medians follow whichever modes still carry the heat, so more scattering can raise them.", "By frequency, in steps of 20 cm⁻¹ from zero, the shares of the heat are 35, 18, 27, 9, 5, 2 and 1%, with 4% above 140. By branch, counted from the lowest at each wavevector, the first 6 carry 12, 24, 5, 2, 10 and 10%, and the other 36 together 37%.", "These are the 8 modes with the largest shares of the heat on this mesh of 450 wavevectors, each with its number of equivalent wavevectors, its frequency, speed and lifetime, and their joint share: branch 2 at q = (0, 1/5, 0), ×2, 13 cm⁻¹, 2.0 km/s, 20 ps, 4.6%; branch 2 at q = (0, 1/5, 1/9), ×4, 15 cm⁻¹, 1.7 km/s, 15 ps, 3.9%; branch 2 at q = (1/5, 1/5, 0), ×4, 16 cm⁻¹, 1.8 km/s, 12 ps, 3.9%; branch 2 at q = (0, 0, 1/9), ×2, 11 cm⁻¹, 1.9 km/s, 20 ps, 3.5%; branch 1 at q = (1/5, 0, 0), ×2, 9 cm⁻¹, 1.4 km/s, 27 ps, 2.9%; branch 2 at q = (1/5, 1/5, 1/9), ×8, 17 cm⁻¹, 1.5 km/s, 7.4 ps, 2.7%; branch 2 at q = (1/5, 0, 0), ×2, 10 cm⁻¹, 1.7 km/s, 17 ps, 2.7%; branch 1 at q = (0, 0, 1/9), ×2, 9 cm⁻¹, 1.4 km/s, 19 ps, 1.9%. The modes nearest Γ also stand for the longer waves that the mesh misses, so their shares, and those of the lowest frequencies, depend on the mesh. The four-phonon rates are sampled at random, so the lifetime and share of a mode that is scattered mostly that way can be far off.", "It would be 38% higher without four-phonon scattering, the same with one isotope of each element, and the same by relaxation times. Tunnelling between modes gives 54% of it, or 0.18 W/(m K), which is left out of the shares of the heat above. Our own correction for the longest sound waves, which phono3py's mesh samples poorly, gives 6% of the conductivity. In grains of 100 nm, whose walls scatter every phonon, it is 0.33 W/(m K), or 97% as much. That includes 0.18 W/(m K) of tunnelling, which was calculated again with the walls' scattering added to the modes' widths. Of the heat in those grains, tunnelling aside, half is carried below 42 cm⁻¹ and nine tenths below 90, and the lowest three branches carry 35%. With tunnelling, the conductivity within such a grain is 0.32 W/(m K) along a, 0.29 along b and 0.37 along c. Tunnelling isn't calculated again for the mean values without four-phonon scattering and with one isotope of each element, but is held at 0.18 W/(m K).", "By the fitted force constants, the lowest optical mode at Γ is 21 cm⁻¹, moving the atoms mostly along a, with 63% of its kinetic energy on Hg and 23% on Se (10% on Se3); and the lowest mode of the waves that double the cell, at the zone-boundary point q = (0, 0, 1) ≡ (0, 1, 0), is 14 cm⁻¹, moving the atoms mostly along a, with 90% of its kinetic energy on Hg. Under 40 cm⁻¹ the fit can be off by tens of cm⁻¹, and can hide a weak instability. A mode can be low because its atoms are heavy, so these shares needn't show which atom is held most loosely.", "At 600 K its phonons are strongly damped. Heat then also shifts their frequencies, which is left out, and can change the value by a third or more.", "A separate calculation of its harmonic spectrum, by frozen waves, found no imaginary mode at its own wavevectors."]}, "run_times": {"this_property": ["Drawing of randomly displaced supercells: 2 s on 4 vCPUs (AMD EPYC).", "r²SCAN+rVV10 single point, 104 runs: from 10 s (42 atoms, 6 k-points) to 81 s (70 atoms, 12 k-points) on 16 vCPUs (AMD EPYC), summing to 40 min.", "r²SCAN DFPT permittivity and Born charges with their ground state (14 atoms, 75 k-points, further k-points of its own for the field's response): 64 s on 16 vCPUs (AMD EPYC).", "phono3py and FourPhonon, phonon Boltzmann transport with three-phonon scattering and randomly sampled four-phonon processes, after a fit of force constants to given forces (14 atoms, 450 three-phonon q-points): 2.9 min on 16 vCPUs (AMD EPYC).", "Together these used 12 vCPU-hours."]}}